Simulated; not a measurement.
{"formula": "Zn2Al2S5", "space_group": "P2_1", "property": "dielectric response", "method": {"name": "r²SCAN perturbation theory, at 0 K", "program": "dft", "known_error": "In our tests against measurements, in r²SCAN, electronic permittivities of main-group and closed-shell compounds were typically 4% too high (65 crystals), and static ones under 20 were 4% off (85, mostly measured at room temperature)."}, "notes": ["The indices and the reflectance, at normal incidence, hold well below the gap and above the vibrations, and the polarisability is by Clausius and Mossotti's relation. A single permittivity is a mean over directions, and the single index and the reflectance follow from the mean electronic permittivity. The principal indices are listed lowest first, and the birefringence is their spread.", "Tensors have x along a and y in the plane of a and b, and a Born tensor is that of the atom at its site's listed position, with a row for each direction of the field. An element's sites are numbered in the structure's order.", "The listed frequencies are harmonic, at Γ and transverse, with each degenerate set given once. Stability away from Γ wasn't calculated.", "The static permittivity is for a cell that keeps its shape, so it leaves out any part from a piezoelectric strain.", "The remaining notes are on the crystal's structure and ground state.", "The gap in r²SCAN is typically 20 to 30% too narrow, by our tests."], "caution": "Some of these results are doubtful; see the notes after them.", "values": {"static_permittivity": 7.6, "electronic_permittivity": 4.84, "ionic_permittivity": 2.76, "refractive_index": 2.2, "principal_refractive_indices": [2.191, 2.194, 2.212], "birefringence": 0.021, "reflectance_below_the_gap": 0.141, "electronic_polarisability_Å3_per_formula_unit": 25.1, "static_permittivity_tensor": [[7.52, 0, -0.01], [0, 7.8, 0], [-0.01, 0, 7.46]], "electronic_permittivity_tensor": [[4.82, 0, 0], [0, 4.89, 0], [0, 0, 4.8]], "born_charges_e": [{"site": "Zn1", "mean": 1.97, "tensor": [[1.86, 0.04, -0.18], [0.02, 2.06, -0.05], [0.15, 0.04, 2.0]]}, {"site": "Zn2", "mean": 1.97, "tensor": [[2.12, 0.15, -0.04], [-0.23, 2.02, 0], [0.05, -0.03, 1.78]]}, {"site": "Al1", "mean": 2.57, "tensor": [[2.32, 0.05, 0.36], [-0.17, 2.67, -0.35], [-0.23, 0.36, 2.71]]}, {"site": "Al2", "mean": 2.58, "tensor": [[2.58, 0.23, 0], [-0.11, 2.64, 0.31], [-0.17, -0.35, 2.53]]}, {"site": "S1", "mean": -1.95, "tensor": [[-2.11, 0.08, 0.12], [0.09, -1.97, -0.04], [-0.02, 0, -1.78]]}, {"site": "S2", "mean": -1.79, "tensor": [[-1.81, -0.3, 0.24], [-0.24, -2.24, -0.25], [0.47, -0.35, -1.32]]}, {"site": "S3", "mean": -1.74, "tensor": [[-1.12, -0.31, 0.06], [-0.28, -1.91, 0.17], [0.16, 0.07, -2.19]]}, {"site": "S4", "mean": -1.8, "tensor": [[-1.76, -0.14, -0.52], [-0.05, -2.21, 0.43], [-0.46, 0.45, -1.42]]}, {"site": "S5", "mean": -1.81, "tensor": [[-2.07, -0.08, -0.05], [0.04, -1.06, -0.01], [0.04, 0, -2.31]]}], "infrared_active_frequencies_cm-1": [78, 84, 87, 89, 95, 97, 113, 114, 120, 124, 132, 132, 136, 150, 162, 170, 171, 182, 186, 195, 204, 219, 237, 259, 265, 270, 274, 283, 290, 295, 299, 302, 313, 329, 331, 332, 337, 356, 361, 417, 419, 422, 428, 434, 437, 441, 442, 452, 459, 472, 478], "permittivity_that_each_adds": [0.01, 0.0, 0.02, 0.0, 0.02, 0.0, 0.02, 0.0, 0.09, 0.08, 0.07, 0.0, 0.06, 0.03, 0.05, 0.0, 0.0, 0.0, 0.08, 0.03, 0.12, 0.0, 0.0, 0.06, 0.12, 0.12, 0.14, 0.1, 0.2, 0.01, 0.01, 0.02, 0.0, 0.1, 0.0, 0.05, 0.03, 0.01, 0.03, 0.13, 0.15, 0.01, 0.09, 0.22, 0.02, 0.02, 0.18, 0.02, 0.17, 0.01, 0.08], "other_optical_frequencies_cm-1": [], "highest_polar_longitudinal_frequency_cm-1": 511}, "structure": {"cell": {"a": 6.508, "b": 6.148, "c": 9.895, "beta": 109.16}, "sites": [["Zn", "2a", 0.0304, 0, 0.3893], ["Zn", "2a", 0.2388, 0.9863, 0.8077], ["Al", "2a", 0.1614, 0.4996, -0.0001], ["Al", "2a", 0.3712, 0.4972, 0.3968], ["S", "2a", 0.0406, 0.6156, 0.4009], ["S", "2a", 0.1639, 0.1299, 0.0037], ["S", "2a", 0.2433, 0.6119, 0.8091], ["S", "2a", 0.3758, 0.1286, 0.4057], ["S", "2a", 0.4276, 0.6228, 0.1983]], "relaxed_in": "r²SCAN", "starting_structure": "a calculated one from the Materials Project"}, "ground_state": {"method": "r²SCAN", "program": "dft", "energy_above_hull_meV_per_atom": 15, "magnetic_order": "none"}, "notes_on_the_results": {"notes": ["The k-mesh may be coarse for the vibrations. It wasn't refined further, since a small error in their forces would change the static permittivity by under 4%.", "Of the 2.76 that the ions add to the mean permittivity, 0.22 comes from the vibration at 434 cm⁻¹ (kinetic energy 59% Al and 41% S). The lowest vibration that adds 0.1 or more is at 204 cm⁻¹ (38% Zn, 37% S and 24% Al), and adds 0.12. The polar vibrations' mean frequency, weighted by what each adds and taken over inverse squares, is 244 cm⁻¹. That leaves out those under 120 cm⁻¹, which together add only 0.07.", "The lowest optical vibration's kinetic energy is 56% Zn and 35% S, and the highest one's 62% Al and 38% S."]}, "run_times": {"this_property": ["r²SCAN DFPT Γ-point phonons, permittivity and Born charges with their ground state (18 atoms, 24 k-points, further k-points of its own for the field's response): 4.8 min on 4 vCPUs (Intel Xeon Platinum 8259CL)."]}}